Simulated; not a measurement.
{"formula": "Cs2NaFeCl6", "space_group": "Fm-3m", "property": "Bader charges", "method": {"name": "r²SCAN+U+rVV10 (U = 2.5 eV on Fe), with Bader's analysis of the density", "program": "our DFT code", "known_error": "In our tests on over 100 crystals, our DFT code's and VASP's mean charges of an element differed by 0.01 e in the median, and by about 0.3 e at most, in perchlorates, where our DFT code's match a calculation with all the electrons."}, "notes": ["A Bader charge is not an oxidation state: in a salt it's usually smaller, and in an alloy it also counts how the atoms share the space.", "Our own script averages the atoms' charges, and gives any maximum of the density on a bond between two like atoms of a non-metal or metalloid to those atoms.", "The remaining notes are on the crystal's structure and ground state.", "In our tests on five chlorides and bromides, the gap in r²SCAN with a U was up to 1.5 eV too narrow.", "r²SCAN+U+rVV10 can choose the wrong magnetic order, or give one to a crystal that really has none."], "values": {"mean_charges_e": {"Cs": 0.87, "Na": 0.88, "Fe": 1.71, "Cl": -0.72}, "mean_basin_volumes_Å3": {"Cs": 35.5, "Na": 8.8, "Fe": 9.1, "Cl": 30.2}}, "structure": {"cell": {"a": 10.265}, "sites": [["Cs", "8c", 0.25, 0.25, 0.25], ["Na", "4a", 0, 0, 0], ["Fe", "4b", 0.5, 0.5, 0.5], ["Cl", "24e", 0.2664, 0, 0]], "relaxed_in": "r²SCAN+U+rVV10 (U = 2.5 eV on Fe)", "starting_structure": "a measured one from the Crystallography Open Database"}, "ground_state": {"method": "r²SCAN+U+rVV10", "program": "our DFT code", "energy_above_hull_meV_per_atom": 0, "magnetic_order": "antiferromagnetic"}, "run_times": {"this_property": ["Our DFT code, r²SCAN+U+rVV10 single point with Bader charges (20 atoms, 108 k-points, spin-polarised): 25 s on 16 vCPUs (AMD EPYC)."]}}